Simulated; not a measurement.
{"film": "amorphous In–Zn oxide (In:Zn = 2:1)", "defect": "one H in an oxygen vacancy", "method": "Plane-wave PAW DFT in VASP 6.6.1, with the potentials In_d, Ga_d_GW, Zn, O and H, at 450 eV, in a periodic amorphous cell of about 72 metal atoms, made self-consistent at the one k-point (¼, ¼, ¼). Each run begins with a rough one in PBEsol, which in a charged cell gives a BRMIX warning, as it starts from neutral atoms. Every run is a single point at a structure that r²SCAN relaxed in our DFT code, in a cell that a learned potential had quenched. A defect's structure is a minimum from a search about one site. It needn't be the lowest there, nor its charge the stable one. The cell has one defect for about 100 O, and a uniform background cancels any charge. Its O are matched to the perfect film's by the least movement, which also names any vacant site, and a distance from the defect is from the nearest of that site and its H. r²SCAN and LAK are meta-GGAs, and HSE06 is a screened hybrid. A shift is a core electron's binding energy, as XPS sees it, less its element's mean in the perfect cell. An initial-state shift has no hole, and is that of the depth of r²SCAN's 1s level, for the metals too. A shift with the hole comes from the cost in total energy of taking an electron from one atom's O 1s, In 3d, Ga 2p or Zn 2p shell and out of the cell, while the valence electrons relax, without spin, and the atoms and the other core electrons are held. That cost less the 1s level's depth is set against its mean over eight O, or two atoms of that metal, drawn at random from the perfect cell, and the difference is added to the initial-state shift. A defect's cell is aligned with the perfect one on the levels of the half of the atoms that lie furthest from the defect. The atoms described are any hydroxyl's O, the nearest metal to any H on metal and, where electrons are trapped, the nearby metal or pair of metals whose spheres gain most s electrons in r²SCAN. Beside an H, those must also match the metals that hold the electrons in our DFT code. If that leaves no O or no metal, the most changed one is added, which is that within 4 Å whose 1s level the defect moves most, up or down. In, Ga and Zn count as bonded to O within 2.65, 2.35 and 2.5 Å, and to H within 2.45, 2.2 and 2.25, and H to O within 1.3.", "film's_making": "The film is modelled by 8 cubic, periodic and stoichiometric cells of 168 atoms, with no surface and no hydrogen of their own. A learned potential cooled each from a melt, at 30 K/ps from 1,900 to 700 K, at no pressure. Most compositions were cooled more slowly, but those like this one then tend to crystallise. r²SCAN relaxed the cells to zero pressure, though a cube keeps a shear stress of about 1 GPa, and aged them: it put a vacancy (neutral, and +2) or a proton at each O, or a hydride beside each metal atom, relaxed, undid that and relaxed again, and kept any form that was over 0.04 eV lower with no O–O or metal–metal bond. A wider search can still find lower ones. A sputtered or ALD film isn't made so, and its structure may differ.", "known_errors": "An initial-state shift can have the wrong sign beside a defect: in our first 450 or so defects, r²SCAN's hole added 0.4 to 1.0 eV at a hydroxyl, and took 0.3 to 1.0 eV from a metal with trapped electrons, 0.2 ± 0.1 from a hydride's metal and 0.1 ± 0.2 from an O beside a vacancy. Beside a charged defect that was alone, with no free carriers, the shifts would be roughly 0.2 eV higher for each positive charge and lower for each negative one, which can be 100% of them, and that isn't added. The few drawn atoms leave the zero of the shifts with a hole unsure by about 0.04 eV, or 8% of a shift of 0.5 eV. In five defects' cells, a cutoff of 600 eV or four k-points moved r²SCAN's shifts by at most 0.01 eV, or 2% of their mean size. Between gases, such shifts were within about 5% of those of PySCF with all electrons, though each metal had only two or three gases. No larger cell was tried, and no second code has repeated a film.", "lab_check": "Against hydroxyls' measured O 1s shifts in eight crystalline hydroxides and oxyhydroxides, r²SCAN's were 14% (0.16 eV) off on average, mostly too small, which passes our bar of 25%. LAK's and HSE06's were 12% off. In amorphous InGaZnO₄, ZnGa₂O₄ and ZnAl₂O₄, seven separations of O 1s from a metal's line, less the same in that metal's own oxide, were 92% (0.23 eV) off in r²SCAN, which misses that bar, though the sources themselves scatter by 0.1 to 0.3 eV. The shifts of metal–metal bonds in GaSe and InSe had the right sign and were 33% too small, but are too few for a test. No shift at a vacancy or a hydride was checked.", "series": "XPS shifts: single H atoms in oxygen vacancies in amorphous In–Zn oxide (In:Zn = 2:1)", "cell": {"name": "cell 6, site 154", "atoms_with_no_defect": "In48 Zn24 O96", "side_Å": 13.01, "film's_density_g/cm³": 6.48}, "charge": "+1", "hydrogen_is": "H on metal", "metals_about_the_vacant_site_in_the_perfect_film": "In3", "atoms_within_4_Å_of_the_defect_or_described_below,_by_their_numbers_in_this_cell,_xyz_in_Å": "the vacant site: 0.18 -0.11 0.31; H 167: 0.00 0.00 0.00; In 2: 0.62 -0.81 -1.46; In 32: -1.11 1.68 -0.20; O 90: -2.45 0.40 1.06; O 159: -0.38 2.26 1.74; O 164: 2.42 0.91 -1.18; O 81: -1.07 -2.10 -1.69; O 92: -0.73 -2.64 1.75; O 151: -1.94 0.97 -2.15; O 122: 0.55 0.25 -3.20; O 146: 0.07 2.99 -1.30; In 33: -2.47 -1.62 1.88; O 74: 3.08 -1.28 1.74; In 24: -2.94 -0.84 -1.65; O 108: 2.25 -2.09 -1.68; In 46: -0.66 -3.56 -0.13; O 73: 0.35 -1.02 3.83; In 28: -2.00 1.51 2.97; In 30: 1.51 2.20 -2.71; O 162: -3.30 -2.06 -0.04; Zn 61: 3.55 -0.58 -1.63; In 6: 2.37 -0.57 3.56; In 7: 3.07 -2.85 0.36", "atoms": [{"line": "O 1s of atom 74", "is": "the most changed O within 4 Å", "neighbours_(and_how_many_O_each_metal_has)": "In at 2.08 Å (6 O), In at 2.08 Å (6 O), In at 2.15 Å (6 O)", "from_the_defect_Å": 3.44, "in_the_perfect_film": "In at 2.07 Å (4 O), In at 2.10 Å (6 O), In at 2.21 Å (6 O)", "moved_from_there_Å": 0.13, "initial-state_shift_in_r²SCAN_eV": -0.47, "of_which_the_change_from_the_perfect_film_eV": -0.16, "shift_with_the_hole_eV": {"r²SCAN": -0.46, "LAK": -0.44, "HSE06": -0.46}}, {"line": "In 3d of atom 2", "is": "the nearest metal to an H on metal", "neighbours": "O at 2.03, 2.08, 2.14 and 2.51 Å; H at 1.78 Å; nearest metal Zn at 2.94 Å", "from_the_defect_Å": 1.78, "in_the_perfect_film": "O at 2.03, 2.04, 2.08, 2.11 and 2.64 Å; nearest metal Zn at 2.92 Å", "moved_from_there_Å": 0.15, "initial-state_shift_in_r²SCAN_eV": 0.49, "of_which_the_change_from_the_perfect_film_eV": 0.34, "shift_with_the_hole_eV": {"r²SCAN": 0.33, "LAK": 0.3, "HSE06": 0.34}}], "other_atoms_within_4_Å": {"columns": "the atom (and its neighbours), its distance from the defect in Å, its initial-state shift in r²SCAN, and the change in that from the perfect film, in eV", "rows": ["In 32 (5 O and 1 H, was 6 O) 2.02 -0.01 0.30", "O 90 (In4) 2.70 0.27 0.11", "O 159 (In3Zn) 2.83 -0.13 -0.01", "O 164 (In3Zn) 2.85 -0.09 0.12", "O 81 (In4) 2.90 0.26 -0.04", "O 92 (In3) 3.04 -0.30 -0.06", "O 151 (In2Zn2) 3.06 0.35 0.00", "O 122 (In3Zn) 3.25 0.03 -0.04", "O 146 (In3Zn) 3.26 -0.23 0.02", "In 33 (5 O) 3.43 -0.18 -0.07", "In 24 (5 O) 3.47 0.16 -0.01", "O 108 (In3Zn) 3.48 0.50 0.10", "In 46 (5 O) 3.58 -0.31 -0.05", "O 73 (In3) 3.64 -0.63 -0.07", "In 28 (6 O) 3.80 0.13 -0.02", "In 30 (6 O) 3.80 -0.42 0.03", "O 162 (In3) 3.89 -0.23 -0.06", "Zn 61 (4 O) 3.91 0.00 0.01", "In 6 (6 O, was 4 O) 3.94 -0.13 -0.29", "In 7 (6 O) 3.98 -0.09 0.07"]}, "initial-state_shifts_in_r²SCAN_of_the_cell's_95_O": {"mean_change_from_the_perfect_film_of_the_12_within_4_Å_eV": -0.01, "greatest_eV": {"here": 0.84, "at_the_same_sites_in_the_perfect_film": 0.66}, "number_over_+0.8_eV": {"here": 1, "at_the_same_sites_in_the_perfect_film": 0}}, "rough_addition_to_the_shifts_beside_the_defect_if_it_were_alone,_with_no_background_or_free_carriers,_as_a_point_charge_in_the_film's_calculated_static_permittivity_eV": 0.18, "mean_seconds_for_one_hole_on_16_vCPUs,_with_the_last_two_starting_from_r²SCAN's_orbitals": {"the start in PBEsol": 276, "r²SCAN": 434, "LAK": 675, "HSE06": 2553}, "run_times": ["r²SCAN ground state, with core levels and field gradients, in VASP, 2 runs (168 atoms): 589 to 742 s each on 16 vCPUs (Intel Xeon).", "single points with a core hole in r²SCAN, then LAK, then HSE06, in VASP, 2 runs (168 atoms): 3,655 to 4,223 s each on 16 vCPUs (AMD EPYC, Intel Xeon).", "LAK ground state, with core levels and field gradients, in VASP (168 atoms): 884 s on 16 vCPUs (AMD EPYC).", "HSE06 ground state, with core levels and field gradients, in VASP (168 atoms): 3,543 s on 16 vCPUs (AMD EPYC)."]}